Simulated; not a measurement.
{"formula": "KVTeO6", "space_group": "P-31c", "property": "orbital make-up of the electronic states", "method": {"name": "r²SCAN, with Löwdin's projections of the states", "program": "our DFT code", "known_error": "In our tests on 61 crystals, our DFT code and VASP agreed within 0.05 eV on a centre and 1 point on a share nine times in ten, but another choice of orbitals often changes a share by 10 to 60% of itself, and typically moves a centre by 0.1 eV, or by 0.3 for an early metal's d and 0.7 for a metal's p."}, "notes": ["Our DFT code projects the states on free atoms' orbitals, made orthogonal by Löwdin's method, and our own script averages over energy, so counts and shares are approximate.", "A shell's centre is the mean energy of the middle 80% of its filled states, over all its element's atoms, and its marks are the means around their 10% and 90% points. Its count includes its share of the bonds, so a formally empty shell has one too.", "What a shell has below the lowest energy that is counted, as in the 2s bands of N, O and F, is left out, so its count can be short.", "Energies are from the valence-band top, and states are counted down to −12 eV, or −17 for K 3p and Te 5s. A shell may have gaps between its marks, so its centre is a mean and needn't be a level. Weight in a distant band can pull a mark far out, and the centre too.", "The shares of the highest filled and the lowest empty state are means over any states that are degenerate with them. Those within 0.3 eV can differ, since a flatter band nearby can outweigh that state.", "The rest of the states lies in shells that aren't named, such as most elements' outer s, or in no orbital, as between the atoms. Most metals' empty p shells aren't projected on, so their neighbours' counts and shares take in part of that weight.", "These states are calculated without spin–orbit coupling, which would split Te 5p.", "The remaining notes are on the crystal's structure and ground state.", "The gap in r²SCAN is typically 20 to 30% too narrow, by our tests."], "values": {"filled_shells": {"K 3p": {"electrons_per_atom": 6.0, "centre_eV": -10.1, "lower_mark_eV": -10.2, "upper_mark_eV": -10.0}, "V 3d": {"electrons_per_atom": 2.8, "centre_eV": -2.99, "lower_mark_eV": -5.1, "upper_mark_eV": -1.1}, "Te 5s": {"electrons_per_atom": 0.7, "centre_eV": -8.57, "lower_mark_eV": -8.9, "upper_mark_eV": -7.1}, "Te 5p": {"electrons_per_atom": 1.2, "centre_eV": -4.81, "lower_mark_eV": -5.2, "upper_mark_eV": -2.7}, "O 2p": {"electrons_per_atom": 4.9, "centre_eV": -1.89, "lower_mark_eV": -4.9, "upper_mark_eV": -0.3}}, "shares_within_0.3_eV_of_the_valence_band_top_percent": {"O 2p": 97, "V 3d": 1, "the rest": 2}, "shares_within_0.3_eV_of_the_conduction_band_bottom_percent": {"V 3d": 66, "O 2p": 22, "Te 5s": 8, "the rest": 4}, "shares_of_the_highest_filled_state_percent": {"O 2p": 98, "V 3d": 1, "the rest": 2}, "shares_of_the_lowest_empty_state_percent": {"V 3d": 66, "O 2p": 19, "Te 5s": 9, "the rest": 5}}, "structure": {"cell": {"a": 5.109, "c": 11.887}, "sites": [["K", "2b", 0, 0, 0], ["V", "2c", "1/3", "2/3", 0.25], ["Te", "2d", "2/3", "1/3", 0.25], ["O", "12i", 0.007, 0.3954, 0.1597]], "relaxed_in": "r²SCAN", "starting_structure": "a calculated one from the Alexandria database"}, "ground_state": {"method": "r²SCAN", "program": "our DFT code", "energy_above_hull_meV_per_atom": 56, "magnetic_order": "none"}, "notes_on_the_results": {"notes": ["The highest energy at which K 3p holds most of the states is −10.03 eV, and the next band begins 0.95 eV above that.", "The remaining notes are on the crystal's structure and ground state.", "The crystal lies 56 meV per atom above another structure of this formula, one from our own calculations in space group Ima2."]}, "run_times": {"this_property": ["Our DFT code, r²SCAN single point with density of states (18 atoms, 108 k-points, 845-point k-mesh for the density of states): 35 s on 16 vCPUs (Intel Xeon)."]}}